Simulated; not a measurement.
{"formula": "YAsO4", "space_group": "I4_1/amd", "property": "relaxed structure and ground state", "method": {"name": "rVV10", "program": "VASP 6.6.1", "in_general": "The crystal is relaxed with density functional theory in VASP, a plane-wave PAW code, using rVV10, a nonlocal van der Waals functional, with spin. DFT starts from a learned potential's guess (PET-MAD or PET-OMat) where that lies near the starting structure, and from the starting structure too where the guess goes far. A few collinear magnetic orders are tried wherever a moment survives, and the relaxation keeps the starting symmetry unless such an order lowers it. All this is at 0 K, for perfectly ordered crystals, without zero-point energy, spin–orbit coupling or a Hubbard U. VASP gives the energies, forces and stresses, and our own optimiser moves the atoms and the cell, with the stress corrected for the finite cutoff."}, "values": {"volume_Å3_per_atom": 13.49, "density_g_per_cm3": 4.67, "formation_energy_eV_per_atom": -2.505, "band_gap_eV": 3.55, "least_direct_gap_eV": 3.55, "magnetic_order": "none"}, "structure": {"origin_choice": 2, "cell": {"a": 7.119, "c": 6.389}, "sites": [["Y", "4a", 0, 0.75, 0.125], ["As", "4b", 0, 0.25, 0.375], ["O", "16h", 0, 0.0677, 0.1986]], "relaxed_in": "rVV10", "starting_structure": "a calculated one from the Materials Project", "before_relaxation": {"space_group": "I4_1/amd", "origin_choice": 2, "cell": {"a": 7.068, "c": 6.311}, "sites": [["Y", "4a", 0, 0.75, 0.125], ["As", "4b", 0, 0.25, 0.375], ["O", "16h", 0, 0.0682, 0.2]]}}, "notes_on_the_results": {"notes": ["Relaxed YAsO₄: space group I4_1/amd, 12 atoms in the primitive cell, 13.49 Å³ per atom, 4.67 g/cm³", "Neighbours: Y has 8 O (4 at 2.31 and 4 at 2.44 Å). As has 4 O at 1.72 Å [AsO₄ tetrahedron, angles 98 to 115°]. O has 1 As at 1.72 Å and 2 Y at 2.31 and 2.44 Å. The shortest Y–Y distance is 3.90 Å.", "Formation energy: −2.505 eV per atom, from hcp Y (space group P6_3/mmc), grey As (space group R-3m) and O₂ molecules.", "Magnetism: no moments survive from a start with parallel spins.", "Band gap (rVV10): 3.55 eV, direct, at Γ."]}, "run_times": {"this_calculation": ["VASP, rVV10 single point, 2 runs (12 atoms): 38 s (3×3×3 k-mesh, spin-polarised, light settings) and 1.8 min (5×5×5 k-mesh) on 16 vCPUs.", "The learned potential PET-OMat, finite-difference Hessian to precondition DFT's relaxation (12 atoms): 9 s on 4 vCPUs (AMD EPYC).", "VASP, rVV10 relaxation (12 atoms, 3×3×3 k-mesh, 4 steps): 1.9 min on 16 vCPUs (AMD EPYC).", "VASP, rVV10 single point with band energies (12 atoms, 4×4×4 k-mesh, bands at 79 k-points): 3.9 min on 16 vCPUs (AMD EPYC).", "Together these used 2.2 vCPU-hours."]}}